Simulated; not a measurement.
{"formula": "LaNi2Si", "space_group": "R-3m", "property": "electric field gradients and quadrupole couplings", "method": {"name": "r²SCAN", "program": "our DFT code", "known_error": "In our tests on 74 crystals, 83 quadrupole couplings of various elements lay typically 10% from the measured ones, and within 25% four times in five, though small ones can be far off."}, "notes": ["The gradients are for atoms at rest. Vzz is the tensor's principal value of largest size. A coupling is the size of eQVzz/h, for the isotope's tabulated quadrupole moment Q (Stone, IAEA, INDC(NDS)-0833, 2021).", "The gradient at Ni is less sure than the known error says. In our repeats of gradients over 0.3 × 10²¹ V/m² that passed our other checks, our DFT code's and VASP's sizes differed by over a quarter at 17 of 48 sites of Ni and 12 of 44 of Ir, against 4% of all others."], "caution": "Some of these results are doubtful; see the notes after them.", "structure": {"cell": {"a": 3.985, "c": 15.147}, "sites": [["La", "3a", 0, 0, 0], ["Ni", "6c", 0, 0, 0.1977], ["Si", "3b", 0, 0, 0.5]], "relaxed_in": "r²SCAN", "starting_structure": "a measured one from the Crystallography Open Database"}, "values": {"sites": {"La": {"Vzz_1e21_V_per_m2": -20.4, "asymmetry": 0.0, "Vzz_axis": "along c (towards a neighbouring Ni)", "isotope": "139La", "quadrupole_coupling_size_MHz": 102, "highest_NQR_line_MHz": 21.8}, "Ni": {"Vzz_1e21_V_per_m2": 4.09, "asymmetry": 0.0, "isotope": "61Ni", "quadrupole_coupling_size_MHz": 16.0, "highest_NQR_line_MHz": 8.01}, "Si": {"Vzz_1e21_V_per_m2": 3.58, "asymmetry": 0.0}}}, "ground_state": {"method": "r²SCAN", "program": "our DFT code", "energy_above_hull_meV_per_atom": 0, "magnetic_order": "none"}, "notes_on_the_results": {"notes": ["At Ni and Si, a coarser mesh of k-points may change the gradient by up to a quarter, or by 0.04 × 10²¹ V/m² where it is small."]}, "run_times": {"this_property": ["Our DFT code, r²SCAN single point with electric field gradients, 2 runs (4 atoms): 14 s (6,615 k-points) and 23 s (15,680 k-points) on 16 vCPUs (AMD EPYC)."]}}